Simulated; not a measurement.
{"formula": "CrPd3Au2", "space_group": "Cmmm", "property": "Bader charges", "method": {"name": "r²SCAN, with Bader's analysis of the density", "program": "our DFT code", "known_error": "In our tests on over 100 crystals, our DFT code's and VASP's mean charges of an element differed by 0.01 e in the median, and by about 0.3 e at most, in perchlorates, where our DFT code's match a calculation with all the electrons."}, "notes": ["Sites are numbered by element in the order of the structure's list, and are given only where an element's atoms differ by 0.05 e or more.", "A Bader charge is not an oxidation state: in a salt it's usually smaller, and in an alloy it also counts how the atoms share the space.", "Our own script averages the atoms' charges, and gives any maximum of the density on a bond between two like atoms of a non-metal or metalloid to those atoms.", "Electrons between the atoms, as in an electride, count as an atom's unless the density has a maximum there.", "The values leave out spin–orbit coupling.", "The remaining notes are on the crystal's structure and ground state.", "r²SCAN puts the magnetic metals Cr, Fe and Co too low in energy beside many of their compounds, so one that has been made can seem unstable, most of all where that element is among its competing phases.", "r²SCAN can give a metal moments that are too large, or that the real one lacks, and can choose the wrong order."], "values": {"mean_charges_e": {"Cr": 0.98, "Pd": -0.2, "Au": -0.19}, "charges_of_unlike_sites_e": {"Pd1": -0.12, "Pd2": -0.24, "Au1": -0.42, "Au2": -0.12, "Au3": -0.11}, "mean_basin_volumes_Å3": {"Cr": 10.9, "Pd": 16.0, "Au": 17.6}}, "structure": {"cell": {"a": 4.017, "b": 12.073, "c": 7.743}, "sites": [["Cr", "4i", 0, 0.1654, 0], ["Pd", "4k", 0, 0, 0.2437], ["Pd", "8n", 0, 0.3307, 0.2349], ["Au", "2b", 0.5, 0, 0], ["Au", "2c", 0.5, 0, 0.5], ["Au", "4j", 0, 0.1678, 0.5]], "relaxed_in": "r²SCAN", "starting_structure": "a calculated one from the Alexandria database"}, "ground_state": {"method": "r²SCAN", "program": "our DFT code", "energy_above_hull_meV_per_atom": 16, "magnetic_order": "antiferromagnetic"}, "notes_on_the_results": {"notes": ["The remaining notes are on the crystal's structure and ground state.", "Another structure of this formula, one built by analogy with a form of TiPd₃Au₂, in space group Cmmm too but with its atoms arranged differently, lies 14 meV per atom below the crystal."]}, "run_times": {"this_property": ["Our DFT code, r²SCAN single point with Bader charges (24 atoms, 288 k-points, spin-polarised): 4.3 min on 16 vCPUs (Intel Xeon)."]}}